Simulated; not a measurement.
{"reaction": "GaCl2(NHMe) → GaCl2 + NHMe", "what": "Loss of NHMe from dichloro(methylamido)gallium as a radical, in the gas", "ligands": {"NHMe": "methylamido"}, "about": "Each species is calculated as one uncharged molecule in vacuum, in its lowest form found, whatever its form in a real solid, liquid or vapour. Molecules are chosen to fill series, and some have never been made.", "series": ["Loss of NHMe from MCl2(NHMe) as a radical, in the gas", "Loss of X from GaCl2X as a radical, in the gas", "Loss of NHMe from Ga(NHMe)Z2 as a radical, in the gas"], "method": {"program": "The DFT code, in Gaussian basis sets, with all electrons and scalar relativity (X2C).", "structures": "Shapes, conformers and spins were searched with the learned potential OrbMol-v2. The lowest few of each spin were then relaxed in PBE0-D3(BJ), which also gave the harmonic vibrations. That used x2c-TZVPPall on C and H, and the energies' basis on other atoms.", "energies": "Single points on those structures, each with a search for lower electronic states, in x2c-TZVPPall (quadruple zeta from K on) with added diffuse functions, and with no counterpoise correction. Open shells are unrestricted, and so is a singlet where that lowers it. Each species has the spin that is lowest in ωB97M-V, which is the main method. ωB97M(2) is a double hybrid.", "CCSD(T)": "On restricted Hartree–Fock orbitals, in x2c-TZVPPall, plus MP2's change on going to x2c-QZVPPall with added diffuse functions. Hf to Hg instead have cc-pwCVTZ-PP and cc-pwCVQZ-PP, with core potentials. The valence is correlated, with any shells just under it, and the rest is frozen. It isn't extrapolated to a complete basis.", "thermal_terms": "An ideal gas at 1 bar, of rigid rotors with PBE0-D3(BJ)'s unscaled harmonic vibrations. The entropy of modes under about 100 cm⁻¹ is damped by Grimme's formula. Only one conformer counts, so entropies and free energies of floppy molecules are rough. All the methods share these terms, and the spin–orbit shift.", "charges_and_bond_orders": "Intrinsic charges and spin populations come from the DFT code's own form of intrinsic atomic orbitals, and bond orders are Wiberg–Mayer indices in similar orbitals.", "spin_orbit_coupling": "Only degenerate radicals' first-order lowering is counted, from their PBE0 orbitals, or for a free atom from the DFT code's built-in PBE atom."}, "check_against_measurements": "This reaction counts as unchecked, as the check had too few cases like it. On 36 measured main-group bond enthalpies (nearly all to H, halogens or alkyls, and none of them to Ga or In), ωB97M-V is off by a mean of 10 kJ/mol (3.1%), and passes the marks that were set beforehand.", "check_of_the_search": "Of 139 random reactions that were searched again, with 2.5 times the effort and other random starts, 0 of 263 species and 2 of 32 saddles came out over 4 kJ/mol lower. The largest fall in a barrier was 41 kJ/mol (13%). The reaction enthalpies moved by a mean of 0.1 kJ/mol (0.04%). That leaves out 1 whose repeat hadn't ended.", "products_less_reactants": {"enthalpy_at_298_K_kJ_per_mol": {"ωB97M-V": 330.2, "PBE0-D3(BJ)": 318.0, "r²SCAN-D4": 308.1, "ωB97M(2)": 342.0, "CCSD(T)": 344.2}, "agreement": "The 5 values agree on its sign. They span 36 kJ/mol, or 11% of ωB97M-V's.", "its_parts_kJ_per_mol": {"ωB97M-V electronic energy": 343.7, "spin–orbit shift": 0.0, "PBE0-D3(BJ) zero-point energy": -15.5, "heating to 298 K": 2.0}, "PBE0-D3(BJ)_entropy_at_298_K_J_per_mol_K": 173, "ωB97M-V_Gibbs_energy_at_1_bar_kJ_per_mol": {"298 K": 279, "500 K": 243, "700 K": 207}, "D3(BJ)_dispersion's_part_of_PBE0's_value_kJ_per_mol": 7.5}, "the_broken_bond_in_PBE0-D3(BJ)": {"ligand": "NHMe", "distances_Å": {"Ga–N": 1.781}, "bond_order": 1.02, "relaxed_force_constant_N_per_m": 423, "ligand's_intrinsic_charge_e": -0.26, "ligand's_Bader_charge_e": -0.47, "electronic_energy_to_part_the_unrelaxed_fragments_kJ_per_mol": 338, "their_relaxation_afterwards_kJ_per_mol": {"the rest": -2, "the ligand": -6}}, "ceilings_on_the_rate": {"method": "A rough ceiling, as no path was searched: the equilibrium constant, times the rate at which the two products would rejoin if every collision of hard spheres 5 Å across did so, and at most kT/h. A barrier to rejoining, a change of spin or the need to line up makes the real rate lower, perhaps by powers of ten. It's the forward rate alone, in the high-pressure limit, so a small molecule at a reactor's pressure can be far slower, and a surface far faster. The rates aren't checked against measurements, and an error of 10 kJ/mol changes one 8-fold at 300 °C. The methods share their entropies, whose error can be tenfold too, and isn't in the spread.", "200 °C": {"log10_of_the_rate_per_s": {"ωB97M-V": -17.4, "PBE0-D3(BJ)": -16.1, "r²SCAN-D4": -15.0, "ωB97M(2)": -18.7, "CCSD(T)": -19.0}, "spread_across_methods_in_powers_of_ten": 4.0, "in_ωB97M-V": {"set_by": "the products' parting", "ΔH_kJ_per_mol": 329, "log10_of_the_prefactor_of_exp(−ΔH/RT)_per_s": 18.9}}, "300 °C": {"log10_of_the_rate_per_s": {"ωB97M-V": -11.1, "PBE0-D3(BJ)": -10.0, "r²SCAN-D4": -9.1, "ωB97M(2)": -12.2, "CCSD(T)": -12.4}, "spread_across_methods_in_powers_of_ten": 3.3, "in_ωB97M-V": {"set_by": "the products' parting", "ΔH_kJ_per_mol": 328, "log10_of_the_prefactor_of_exp(−ΔH/RT)_per_s": 18.8}}, "400 °C": {"log10_of_the_rate_per_s": {"ωB97M-V": -6.6, "PBE0-D3(BJ)": -5.7, "r²SCAN-D4": -4.9, "ωB97M(2)": -7.6, "CCSD(T)": -7.7}, "spread_across_methods_in_powers_of_ten": 2.8, "in_ωB97M-V": {"set_by": "the products' parting", "ΔH_kJ_per_mol": 327, "log10_of_the_prefactor_of_exp(−ΔH/RT)_per_s": 18.7}}}, "species": [{"species": "GaCl2(NHMe)", "name": "dichloro(methylamido)gallium", "formula": "CH4Cl2GaN", "spin": "singlet", "starts_relaxed": {"by the learned potential": 24, "by DFT, until clearly higher": 1}, "in_PBE0-D3(BJ)": {"bonds_to_the_centre": [{"ligand": "Cl", "count": 2, "distances_Å": {"Ga–Cl": 2.116}, "bond_order": 0.97, "relaxed_force_constant_N_per_m": 256, "ligand's_intrinsic_charge_e": -0.31}, {"ligand": "NHMe", "count": 1, "distances_Å": {"Ga–N": 1.781}, "bond_order": 1.02, "relaxed_force_constant_N_per_m": 423, "ligand's_intrinsic_charge_e": -0.26}], "angles_degrees": {"Cl–Ga–Cl": [119], "Cl–Ga–N": [120, 121]}, "centre's_charge_e": {"intrinsic": 0.89, "Bader": 1.63}, "dipole_moment_D": 2.74, "highest_filled_level_eV": -7.39, "orbital_gap_eV": 6.17, "zero_point_energy_kJ_per_mol": 149.3, "entropy_at_298_K_J_per_mol_K": 374, "strongest_harmonic_infrared_bands_[cm⁻¹,km/mol]": [[429, 68], [451, 95], [675, 60], [1149, 101], [3022, 78]], "atoms_Å": "Ga 0.000 0.000 0.000; Cl 0.455 1.047 1.782; Cl -1.445 -1.548 0.053; C 0.600 -0.226 -2.816; N 0.814 0.404 -1.532; H 1.516 -0.681 -3.204; H -0.143 -1.019 -2.719; H 0.228 0.483 -3.561; H 1.490 1.149 -1.531"}}, {"species": "GaCl2", "name": "gallium dichloride", "formula": "Cl2Ga", "spin": "doublet", "⟨S²⟩_in_ωB97M-V": 0.754, "starts_relaxed": {"by the learned potential": 8, "by DFT, until clearly higher": 3}, "in_PBE0-D3(BJ)": {"bonds_to_the_centre": [{"ligand": "Cl", "count": 2, "distances_Å": {"Ga–Cl": 2.154}, "bond_order": 1.04, "relaxed_force_constant_N_per_m": 208, "ligand's_intrinsic_charge_e": -0.29}], "angles_degrees": {"Cl–Ga–Cl": [119]}, "centre's_charge_e": {"intrinsic": 0.58, "Bader": 1.1}, "centre's_intrinsic_spin_population": 0.69, "dipole_moment_D": 1.74, "highest_filled_level_eV": -7.15, "orbital_gap_eV": 2.98, "zero_point_energy_kJ_per_mol": 5.3, "entropy_at_298_K_J_per_mol_K": 302, "strongest_harmonic_infrared_bands_[cm⁻¹,km/mol]": [[113, 4], [363, 22], [412, 102]], "atoms_Å": "Ga 0.000 0.000 0.000; Cl -2.016 -0.518 0.554; Cl 1.107 -1.304 -1.309"}}, {"species": "NHMe", "name": "methylaminyl radical", "formula": "CH4N", "smiles": "C[NH]", "spin": "doublet", "⟨S²⟩_in_ωB97M-V": 0.754}], "run_times": ["search over shapes, conformers and spins, with the learned potential OrbMol-v2, 3 runs (3 to 9 atoms): 12 to 38 s each on 4 vCPUs (AMD EPYC).", "PBE0-D3(BJ) relaxations and vibrations, in the DFT code, 3 runs (3 to 9 atoms): 23 to 134 s each on 4 vCPUs (AMD EPYC).", "single points in four functionals, with PBE0's charges and bond orders, in the DFT code, 3 runs (3 to 9 atoms): 20 to 77 s each on 4 vCPUs (AMD EPYC).", "CCSD(T) in a triple-zeta basis, and MP2 in a quadruple-zeta one, in the DFT code (9 atoms): 27 s on 16 vCPUs (AMD EPYC).", "CCSD(T) in a triple-zeta basis, and MP2 in a quadruple-zeta one, in the DFT code, 2 runs (3 to 6 atoms): 11 to 15 s each on 4 vCPUs (AMD EPYC).", "PBE0-D3(BJ) single points of the two unrelaxed fragments, in the DFT code (3 atoms): 7 s on 4 vCPUs (AMD EPYC)."]}